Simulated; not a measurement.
{"formula": "SrTiO3", "space_group": "Pm-3m", "property": "relaxed structure and ground state", "method": {"name": "HSEsol", "program": "dft", "in_general": "The crystal is relaxed with density functional theory in a plane-wave PAW code, using HSEsol, a hybrid of PBEsol with a quarter of exact exchange at short range, with spin. DFT starts from a learned potential's guess (PET-MAD or PET-OMat) where that lies near the starting structure, and from the starting structure too where the guess goes far. A few collinear magnetic orders are tried wherever a moment survives, and the relaxation keeps the starting symmetry unless such an order lowers it. All this is at 0 K, for perfectly ordered crystals, without zero-point energy, spin–orbit coupling, a Hubbard U or long-range dispersion forces. Here r²SCAN relaxes each crystal first and searches its magnetic orders. HSEsol then relaxes it again on a coarser k-mesh, and its energy is corrected to the usual mesh by the change that r²SCAN shows between the two. In HSE06, where we tested it, that leaves an error of about 2 meV per atom in an insulator, and up to 20 in a metal. Where both functionals give a crystal no moments and a gap of over 0.15 eV, and r²SCAN shows that the coarser mesh displaces its structure, that is corrected in the same way.", "caveats": ["HSEsol keeps HSE06's screening length, which HSE06's authors chose partly by its agreement with 13 solids' measured band gaps, and this crystal may have been among them."]}, "values": {"volume_Å3_per_atom": 11.54, "density_g_per_cm3": 5.28, "formation_energy_eV_per_atom": -3.392, "band_gap_eV": 3.35, "least_direct_gap_eV": 3.72, "magnetic_order": "none"}, "structure": {"cell": {"a": 3.864}, "sites": [["Sr", "1a", 0, 0, 0], ["Ti", "1b", 0.5, 0.5, 0.5], ["O", "3c", 0, 0.5, 0.5]], "relaxed_in": "HSEsol", "starting_structure": "a measured one from the Crystallography Open Database", "before_relaxation": {"space_group": "Pm-3m", "cell": {"a": 3.905}, "sites": [["Sr", "1a", 0, 0, 0], ["Ti", "1b", 0.5, 0.5, 0.5], ["O", "3c", 0, 0.5, 0.5]]}}, "measured": ["Measured at an unlisted temperature: a = 3.905 Å (Longo et al., Physical Chemistry Chemical Physics, 2010; COD 7212245). The relaxed volume is 3.1% smaller."], "notes_on_the_results": {"notes": ["Relaxed SrTiO₃: space group Pm-3m, 5 atoms in the primitive cell, 11.54 Å³ per atom, 5.28 g/cm³", "Neighbours: Sr has 12 O at 2.73 Å [SrO₁₂ cuboctahedron]. Ti has 6 O at 1.93 Å [TiO₆ octahedron]. O has 2 Ti at 1.93 Å (180° apart) and 4 Sr at 2.73 Å. The shortest Sr–Ti distance is 3.35 Å, Sr–Sr 3.86 Å and Ti–Ti 3.86 Å.", "Formation energy: −3.392 eV per atom, from fcc Sr (space group Fm-3m, ferromagnetic in the lowest state that our search found in HSEsol, unlike the real metal), ω-Ti (space group P6/mmm, ferrimagnetic in the lowest state that our search found in HSEsol, unlike the real metal; HSEsol puts this form 27 meV per atom lower than hcp Ti) and O₂ molecules.", "Magnetism: no moments.", "r²SCAN had relaxed the crystal to 11.93 Å³ per atom.", "Band gap (HSEsol): 3.35 eV, indirect, from R to Γ. The least direct gap is 3.72 eV, at Γ. On this structure r²SCAN's gap is 2.34 eV, and its least direct gap is 2.68 eV."]}, "run_times": {"this_calculation": ["r²SCAN single point, 4 runs (5 atoms): from 2 s (5×5×5 k-mesh) to 12 s (128 k-points, spin-polarised) on 4 vCPUs (Intel Xeon), summing to 24 s.", "r²SCAN relaxation (5 atoms, 128 k-points, 3 steps): 11 s on 4 vCPUs (Intel Xeon).", "HSEsol relaxation (5 atoms, 5×5×5 k-mesh, 4 steps): 29 s on 16 vCPUs (Intel Xeon).", "r²SCAN single point with band energies, 2 runs (5 atoms, 256 k-points): 2 s (bands at 44 k-points) and 4 s (bands at 4 k-points) on 4 vCPUs (Intel Xeon).", "HSEsol single point (5 atoms, 256 k-points): 5 s on 16 vCPUs (Intel Xeon).", "Together these used 12 vCPU-minutes."]}}